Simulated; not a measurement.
{"formula": "Li(XeF2)3(AsF6)", "space_group": "P2_1", "property": "effective masses", "method": {"name": "r²SCAN+rVV10 without spin–orbit coupling or phonons, as the bare bands' conductivity masses, averaged over each edge's carriers at 300 K", "program": "The DFT code and BoltzTraP2 26.3.1"}, "notes": ["A carrier's mass is the harmonic mean over directions.", "The distance to the next band is the least at one k-point, among the states within 0.1 eV of the edge.", "A density-of-states mass gives the effective density of states at 300 K, and can lie under the conductivity mass where a band isn't parabolic.", "Spin–orbit coupling on its heavy atoms can change the masses markedly.", "Values are capped at 50 mₑ. A heavier mass is only rough, and the interpolation's noise can make it far too light.", "Coordinates of k are in the reciprocal axes of the conventional cell.", "The remaining notes are on the crystal's structure and ground state.", "The gap of a halide in r²SCAN+rVV10 is typically 25 to 35% too narrow, by our tests.", "With spin–orbit coupling a gap in r²SCAN+rVV10 is usually too narrow, so it needn't be nearer the real one than the gap without."], "caution": "Some of these results are doubtful; see the notes after them.", "values": {"electron_mass_mₑ": 3.3, "electron_masses_by_direction_mₑ": {"at 20° from [10−1]": 2.0, "at 20° from [101]": 2.6, "along b": 24}, "electron_mass_within_layers_mₑ": 2.3, "electron_density_of_states_mass_mₑ": 3.9, "effective_density_of_conduction_states_at_300_K_per_cm3": 1.9e+20, "conduction_bottom_at": "zone-boundary point k = (0.5, 0, −0.5)", "distance_to_the_next_conduction_band_eV": 0.0, "hole_mass_mₑ": 43, "hole_masses_by_direction_mₑ": {"along b": 36, "at 20° from the normal to the bc plane": 37, "at 20° from c": "over 50"}, "hole_mass_within_layers_mₑ": 48, "hole_density_of_states_mass_mₑ": 24, "effective_density_of_valence_states_at_300_K_per_cm3": 2.9e+21, "valence_top_at": "zone-boundary point k = (0.5, 0, −0.5)", "distance_to_the_next_valence_band_eV": 0.0}, "structure": {"cell": {"a": 6.75, "b": 12.984, "c": 6.723, "beta": 94.02}, "sites": [["Li", "2a", 0.1826, 0.0042, 0.2771], ["As", "2a", 0.299, 0.7413, 0.1916], ["Xe", "2a", 0.189, 0.0116, 0.777], ["Xe", "2a", 0.2229, 0.2713, 0.3067], ["Xe", "2a", 0.315, 0.5114, 0.7247], ["F", "2a", 0.0419, 0.7426, 0.1896], ["F", "2a", 0.0717, 0.4733, 0.8653], ["F", "2a", 0.0767, 0.1377, 0.3633], ["F", "2a", 0.0932, 0.9437, 0.5174], ["F", "2a", 0.2825, 0.7427, 0.9323], ["F", "2a", 0.2777, 0.0755, 0.0407], ["F", "2a", 0.2984, 0.8781, 0.1855], ["F", "2a", 0.302, 0.6079, 0.1932], ["F", "2a", 0.3163, 0.7455, 0.4499], ["F", "2a", 0.3617, 0.4027, 0.2582], ["F", "2a", 0.4384, 0.047, 0.414], ["F", "2a", 0.4433, 0.2454, 0.8068]], "relaxed_in": "r²SCAN+rVV10", "starting_structure": "a measured one from the Crystallography Open Database"}, "ground_state": {"method": "r²SCAN+rVV10", "program": "dft", "energy_above_hull_meV_per_atom": 12, "magnetic_order": "none"}, "notes_on_the_results": {"notes": ["Holes, whose edge lies at the zone-boundary point k = (0.5, 0, −0.5): 36.2 mₑ along b, 36.7 at 20° from the normal to the bc plane and 67 at 20° from c, with a harmonic mean of 43.1. Within the layers the mass runs from 36.7 mₑ at 20° from the normal to the bc plane to 67 at 20° from c, with a harmonic mean of 47.6, or 42.4 with the heavier counted as 50. Their density-of-states mass, with all bands and valleys, is 23.7 mₑ. At the edge's own wavevector, the next band lies 0.02 eV lower. Among the states within 0.1 eV of the edge, that vertical distance falls to zero.", "The remaining notes are on the crystal's structure and ground state.", "Its volume ends 6% smaller than in the measured structure from which it began. The calculation leaves out thermal and zero-point expansion."], "on_the_method": {"known_error": "We have no test on bands as narrow as its electrons' and holes', whose masses depend strongly on the functional, and whose real carriers often hop as small polarons."}}, "run_times": {"this_property": ["r²SCAN+rVV10 single point with band energies, 6 runs (34 atoms, 16 k-points): from 17 s (bands at 5 k-points) to 3.4 min (bands at 320 k-points) on 16 vCPUs (AMD EPYC), summing to 8.6 min.", "BoltzTraP2, band interpolation and Boltzmann transport (34 atoms, 16 bands, 210 irreducible k-points): 6 s on 4 vCPUs (Intel Xeon).", "Together these used 2.3 vCPU-hours."]}}